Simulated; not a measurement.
{"formula": "CaNi2GeN", "space_group": "Cmcm", "property": "orbital make-up of the electronic states", "method": {"name": "r²SCAN, with Löwdin's projections of the states", "program": "our DFT code", "known_error": "In our tests on 61 crystals, our DFT code and VASP agreed within 0.05 eV on a centre and 1 point on a share nine times in ten, but another choice of orbitals often changes a share by 10 to 60% of itself, and typically moves a centre by 0.1 eV, or by 0.3 for an early metal's d and 0.7 for a metal's p."}, "notes": ["Our DFT code projects the states on free atoms' orbitals, made orthogonal by Löwdin's method, and our own script averages over energy, so counts and shares are approximate.", "A shell's centre is the mean energy of the middle 80% of its filled states, over all its element's atoms, and its marks are the means around their 10% and 90% points. Its count includes its share of the bonds, so a formally empty shell has one too.", "What a shell has below the lowest energy that is counted, as in the 2s bands of N, O and F, is left out, so its count can be short.", "Energies are from the Fermi level, and states are counted down to −12 eV, or −17 for Ge 4s. A shell may have gaps between its marks, so its centre is a mean and needn't be a level. Weight in a distant band can pull a mark far out, and the centre too.", "Densities of states are of both spins, and are converged to about 5%, except beside narrow peaks and in dips. Those at the Fermi level are averaged over about 0.1 eV, so beside a steep edge they take in its tail.", "The rest of the states lies in shells that aren't named, such as most elements' outer s, or in no orbital, as between the atoms. Most metals' empty p shells aren't projected on, so their neighbours' counts and shares take in part of that weight.", "The empty d shell of Ca is projected on for the shares, and not for the counts.", "The d shell of Ca is wide enough to take in part of the neighbours' states, so its weight at the Fermi level can be too high."], "caution": "The crystal's structure or ground state is in some doubt; see the notes after the results.", "structure": {"cell": {"a": 3.624, "b": 11.127, "c": 6.739}, "sites": [["Ca", "4c", 0, 0.4619, 0.25], ["Ni", "8f", 0, 0.1583, 0.0553], ["Ge", "4c", 0, 0.7341, 0.25], ["N", "4a", 0, 0, 0]], "relaxed_in": "r²SCAN", "starting_structure": "a calculated one from the Alexandria database"}, "values": {"filled_shells": {"Ni 3d": {"electrons_per_atom": 8.7, "centre_eV": -2.5, "lower_mark_eV": -4.5, "upper_mark_eV": -1.0}, "Ge 4s": {"electrons_per_atom": 1.6, "centre_eV": -9.57, "lower_mark_eV": -10.7, "upper_mark_eV": -5.0}, "Ge 4p": {"electrons_per_atom": 3.2, "centre_eV": -3.79, "lower_mark_eV": -5.7, "upper_mark_eV": -1.3}, "N 2p": {"electrons_per_atom": 4.5, "centre_eV": -3.94, "lower_mark_eV": -5.8, "upper_mark_eV": -0.7}}, "states_at_the_fermi_level_per_eV_per_atom": 0.47, "mean_states_per_eV_per_atom_in_ranges_from_the_fermi_level": {"−1.5 to 0 eV": 0.65, "−0.3 to 0 eV": 0.49, "0 to 0.3 eV": 0.54, "0 to 1.5 eV": 0.45}, "shares_at_the_fermi_level_percent": {"Ni 3d": 53, "N 2p": 21, "Ge 4p": 12, "Ca 3d": 8, "Ge 4s": 2, "the rest": 4}, "states_at_the_fermi_level_per_eV_per_atom_of_its_element": {"Ca 3d": 0.18, "Ni 3d": 0.61, "Ge 4s": 0.052, "Ge 4p": 0.28, "N 2p": 0.5}}, "ground_state": {"method": "r²SCAN", "program": "our DFT code", "energy_above_hull_meV_per_atom": 71, "magnetic_order": "ferromagnetic", "kind_of_order_is_decided_in_this_method": false}, "notes_on_the_results": {"notes": ["Within 1.5 eV of the Fermi level the density of states, per eV and atom and averaged over about 0.1 eV, is highest (1.15) at the lower end of that range. Within 1.5 eV of the Fermi level it is lowest (0.31) at the upper end of that range.", "The remaining notes are on the crystal's structure and ground state.", "The magnetic order is undecided, since the lowest states are too close to rank with confidence. DFT often gives a metal weak moments that the real one lacks, so this one's may not be real."]}, "run_times": {"this_property": ["Our DFT code, r²SCAN single point with density of states, 2 runs (10 atoms, 600 k-points, 3,610-point k-mesh for the density of states, spin-polarised): 91 to 96 s each on 16 vCPUs (AMD EPYC).", "Of these, the runs added for the analysis of the shells (methods run: r²SCAN) used 26 vCPU-minutes.", "Of these, the runs added for the analysis of the Fermi level (methods run: r²SCAN) used 24 vCPU-minutes.", "A calculation may also rest on runs that weren't added for it."]}}